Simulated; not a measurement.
{"material": "amorphous Hf₀.₇Tb₀.₃O₁.₈₅ on GaN", "family": "amorphous insulators on GaN and silicon carbide", "design": {"channel": "GaN", "host": "Hf", "guest": "Tb", "share": 0.3, "nitrogen": 0}, "what": "one periodic stack of amorphous Hf₀.₇Tb₀.₃O₁.₈₅ and GaN(0001), with two interfaces", "formula": "Ga120Hf28Tb12H18N120O83", "method": "Quenched from the melt with the learned potential PET-MAD, and partly relaxed in r²SCAN (our DFT code) with the channel's inner planes held. The barriers use this stack's line-up, HSE06 edges for the channel, and dielectric-dependent PBE0 edges for the vibrating glass. The channel is two mirrored halves, whose backs are capped with hydrogen and face each other across a gap.", "check_against_measurements": {"summary": "Barriers for holes were compared with 18 photoemission values from three groups, mostly of simple oxides on GaN. A change of insulator within one group's values was 0.63 eV off, against 1.03 eV for predicting no change, but among the metal oxides alone it was hardly better than predicting no change. Barriers for electrons failed the same check (1.6 eV off, no better than no change), and oxynitrides, the interface's own dipole and the other properties are unchecked.", "properties": {"barrier for holes": {"bar": "missed, with an error in a change of 0.63 eV, where 0.5 was allowed and predicting no change gives 1.03", "least_change_taken_as_resolved": "0.65 eV"}}, "failed": {"barrier for electrons": "an error in a change of 1.63 eV, against a bar of 0.50 and 1.60 for predicting no change"}}, "known_limit": "Against 12 measured cases on GaN and SiC, ten of this method's conduction edges were within about 0.8 eV, as often high as low. MgO's was about 3 eV too low, and that of an oxide of Al and Ti 1.5 eV too high. So a change in the barrier for electrons between insulators was no better than predicting none. Where our DFT code holds a lanthanide's 4f shell in the core, it uses pslibrary's PAW files with an added f projector. That projector was set by agreement with VASP, so a repeat in VASP isn't wholly independent.", "caveats": ["The learned potential treated Tb as Y. DFT has Tb with its 4f shell in the core, so the edges leave out any 4f levels.", "By our own rule, a cell is partly crystallised if its cations' strongest Bragg peak is over half a perfect crystal's. Glassy ones have 0.15 to 0.4 of it, and some lie between.", "The hybrid's gaps of these glasses can miss those of real films by about 2 eV either way. Silica's is 9.9 eV against a measured 8.9 (Afanas'ev and Stesmans, 2000), and MgO's barriers on GaN are 2.3 eV for holes and 0.1 for electrons, against a measured 1.2 and 2.8 (Supardan and colleagues, 2019)."], "against_photoemission": "This very pair wasn't compared. In the check's HfO₂ on GaN, the barrier for holes is 0.31 eV above the median of 2 series of measurements (whose values span 1.3 eV). This design may miss by another amount.", "quench_ps": 13.8, "partly_crystallised": false, "strongest_bragg_peak_of_the_cations": 0.264, "barriers_ev": {"electrons": 1.71, "holes": 1.188}, "r2scan_gap_at_one_k_point_ev": 2.26, "largest_force_left_ev_angstrom": 0.026, "structure_from_learned_potential": {"lattice_angstrom": [[9.567, 5.524, 0.0], [-9.567, 5.524, 0.0], [0.0, 0.0, 46.891]], "sites_fractional": [["Ga", 0.0042, 0.511, 0.5984], ["Ga", 0.1663, 0.8441, 0.5963], ["Ga", 0.994, 0.9988, 0.5961], ["Ga", 0.1661, 0.3421, 0.5979], ["Ga", 0.3308, 0.6729, 0.5989], ["Ga", 0.3344, 0.1708, 0.5989], ["Ga", 0.497, 0.5104, 0.5988], ["Ga", 0.6669, 0.8389, 0.598], ["Ga", 0.4962, 0.0032, 0.5993], ["Ga", 0.6675, 0.3382, 0.5995], ["Ga", 0.8305, 0.6703, 0.5966], ["Ga", 0.8317, 0.1674, 0.5968], ["N", 0.1683, 0.6757, 0.5845], ["N", 0.3351, 0.0083, 0.5834], ["N", 0.1653, 0.1703, 0.5855], ["N", 0.3316, 0.5071, 0.5845], ["N", 0.4989, 0.8375, 0.5853], ["N", 0.5003, 0.3415, 0.5866], ["N", 0.6635, 0.6716, 0.584], ["N", 0.8303, 0.0021, 0.5833], ["N", 0.6639, 0.1702, 0.5854], ["N", 0.834, 0.5031, 0.5847], ["N", 0.9954, 0.8351, 0.5829], ["N", 0.998, 0.3394, 0.5848], ["Ga", 0.1672, 0.6676, 0.5429], ["Ga", 0.3342, 0.0015, 0.5426], ["Ga", 0.167, 0.1672, 0.5433], ["Ga", 0.3335, 0.5012, 0.543], ["Ga", 0.4998, 0.8339, 0.5434], ["Ga", 0.5002, 0.3344, 0.5438], ["Ga", 0.6661, 0.6674, 0.5427], ["Ga", 0.8326, 0.9997, 0.5422], ["Ga", 0.6656, 0.1669, 0.5434], ["Ga", 0.8335, 0.5, 0.5431], ["Ga", 0.9994, 0.8334, 0.542], ["Ga", 0.9999, 0.3343, 0.543], ["N", 0.0, 0.5, 0.5293], ["N", 0.1667, 0.8333, 0.5293], ["N", 0.0, 0.0, 0.5293], ["N", 0.1667, 0.3333, 0.5293], ["N", 0.3333, 0.6667, 0.5293], ["N", 0.3333, 0.1667, 0.5293], ["N", 0.5, 0.5, 0.5293], ["N", 0.6667, 0.8333, 0.5293], ["N", 0.5, 0.0, 0.5293], ["N", 0.6667, 0.3333, 0.5293], ["N", 0.8333, 0.6667, 0.5293], ["N", 0.8333, 0.1667, 0.5293], ["Ga", 0.0, 0.5, 0.4876], ["Ga", 0.1667, 0.8333, 0.4876], ["Ga", 0.0, 0.0, 0.4876], ["Ga", 0.1667, 0.3333, 0.4876], ["Ga", 0.3333, 0.6667, 0.4876], ["Ga", 0.3333, 0.1667, 0.4876], ["Ga", 0.5, 0.5, 0.4876], ["Ga", 0.6667, 0.8333, 0.4876], ["Ga", 0.5, 0.0, 0.4876], ["Ga", 0.6667, 0.3333, 0.4876], ["Ga", 0.8333, 0.6667, 0.4876], ["Ga", 0.8333, 0.1667, 0.4876], ["N", 0.1667, 0.6667, 0.4739], ["N", 0.3333, 1.0, 0.4739], ["N", 0.1667, 0.1667, 0.4739], ["N", 0.3333, 0.5, 0.4739], ["N", 0.5, 0.8333, 0.4739], ["N", 0.5, 0.3333, 0.4739], ["N", 0.6667, 0.6667, 0.4739], ["N", 0.8333, 1.0, 0.4739], ["N", 0.6667, 0.1667, 0.4739], ["N", 0.8333, 0.5, 0.4739], ["N", 0.0, 0.8333, 0.4739], ["N", 1.0, 0.3333, 0.4739], ["Ga", 0.1667, 0.6667, 0.4322], ["Ga", 0.3333, 1.0, 0.4322], ["Ga", 0.1667, 0.1667, 0.4322], ["Ga", 0.3333, 0.5, 0.4322], ["Ga", 0.5, 0.8333, 0.4322], ["Ga", 0.5, 0.3333, 0.4322], ["Ga", 0.6667, 0.6667, 0.4322], ["Ga", 0.8333, 1.0, 0.4322], ["Ga", 0.6667, 0.1667, 0.4322], ["Ga", 0.8333, 0.5, 0.4322], ["Ga", 0.0, 0.8333, 0.4322], ["Ga", 1.0, 0.3333, 0.4322], ["N", 0.0, 0.5, 0.4185], ["N", 0.1667, 0.8333, 0.4185], ["N", 0.0, 0.0, 0.4185], ["N", 0.1667, 0.3333, 0.4185], ["N", 0.3333, 0.6667, 0.4185], ["N", 0.3333, 0.1667, 0.4185], ["N", 0.5, 0.5, 0.4185], ["N", 0.6667, 0.8333, 0.4185], ["N", 0.5, 0.0, 0.4185], ["N", 0.6667, 0.3333, 0.4185], ["N", 0.8333, 0.6667, 0.4185], ["N", 0.8333, 0.1667, 0.4185], ["Ga", 0.0, 0.5, 0.3768], ["Ga", 0.1667, 0.8333, 0.3768], ["Ga", 0.0, 0.0, 0.3768], ["Ga", 0.1667, 0.3333, 0.3768], ["Ga", 0.3333, 0.6667, 0.3768], ["Ga", 0.3333, 0.1667, 0.3768], ["Ga", 0.5, 0.5, 0.3768], ["Ga", 0.6667, 0.8333, 0.3768], ["Ga", 0.5, 0.0, 0.3768], ["Ga", 0.6667, 0.3333, 0.3768], ["Ga", 0.8333, 0.6667, 0.3768], ["Ga", 0.8333, 0.1667, 0.3768], ["N", 0.1667, 0.6667, 0.3632], ["N", 0.3333, 1.0, 0.3632], ["N", 0.1667, 0.1667, 0.3632], ["N", 0.3333, 0.5, 0.3632], ["N", 0.5, 0.8333, 0.3632], ["N", 0.5, 0.3333, 0.3632], ["N", 0.6667, 0.6667, 0.3632], ["N", 0.8333, 1.0, 0.3632], ["N", 0.6667, 0.1667, 0.3632], ["N", 0.8333, 0.5, 0.3632], ["N", 0.0, 0.8333, 0.3632], ["N", 1.0, 0.3333, 0.3632], ["H", 0.3333, 1.0, 0.3414], ["H", 0.1667, 0.1667, 0.3414], ["H", 0.3333, 0.5, 0.3414], ["H", 0.5, 0.8333, 0.3414], ["H", 0.6667, 0.6667, 0.3414], ["H", 0.6667, 0.1667, 0.3414], ["H", 0.8333, 0.5, 0.3414], ["H", 0.0, 0.8333, 0.3414], ["H", 1.0, 0.3333, 0.3414], ["Ga", 0.0009, 0.4935, 0.0015], ["Ga", 0.1647, 0.8272, 0.0006], ["Ga", 0.9978, 0.9937, 0.0011], ["Ga", 0.1639, 0.3242, 0.9991], ["Ga", 0.3298, 0.6547, 0.9992], ["Ga", 0.3309, 0.1585, 0.9969], ["Ga", 0.5016, 0.4966, 0.9987], ["Ga", 0.6689, 0.831, 0.0008], ["Ga", 0.4952, 0.9902, 0.9994], ["Ga", 0.6653, 0.3307, 0.9988], ["Ga", 0.8369, 0.6664, 0.0016], ["Ga", 0.8328, 0.1626, 0.0027], ["N", 0.168, 0.6622, 0.0137], ["N", 0.3319, 0.9949, 0.0135], ["N", 0.167, 0.1596, 0.0129], ["N", 0.3332, 0.4915, 0.0133], ["N", 0.4971, 0.8245, 0.0132], ["N", 0.4972, 0.3274, 0.012], ["N", 0.6661, 0.6624, 0.0135], ["N", 0.833, 0.9963, 0.0151], ["N", 0.6618, 0.1619, 0.0127], ["N", 0.8327, 0.4956, 0.0137], ["N", 0.0018, 0.8302, 0.0149], ["N", 0.0012, 0.3274, 0.0148], ["Ga", 0.1676, 0.6667, 0.0554], ["Ga", 0.3332, 0.9999, 0.0549], ["Ga", 0.1675, 0.1661, 0.0547], ["Ga", 0.3335, 0.4989, 0.0549], ["Ga", 0.4993, 0.8321, 0.055], ["Ga", 0.4991, 0.3322, 0.0544], ["Ga", 0.6661, 0.6658, 0.0553], ["Ga", 0.8334, 0.9993, 0.0561], ["Ga", 0.6653, 0.166, 0.055], ["Ga", 0.833, 0.4992, 0.0554], ["Ga", 0.0006, 0.8332, 0.056], ["Ga", 0.0011, 0.3328, 0.0559], ["N", 0.0, 0.5, 0.069], ["N", 0.1667, 0.8333, 0.069], ["N", 0.0, 0.0, 0.069], ["N", 0.1667, 0.3333, 0.069], ["N", 0.3333, 0.6667, 0.069], ["N", 0.3333, 0.1667, 0.069], ["N", 0.5, 0.5, 0.069], ["N", 0.6667, 0.8333, 0.069], ["N", 0.5, 0.0, 0.069], ["N", 0.6667, 0.3333, 0.069], ["N", 0.8333, 0.6667, 0.069], ["N", 0.8333, 0.1667, 0.069], ["Ga", 0.0, 0.5, 0.1108], ["Ga", 0.1667, 0.8333, 0.1108], ["Ga", 0.0, 0.0, 0.1108], ["Ga", 0.1667, 0.3333, 0.1108], ["Ga", 0.3333, 0.6667, 0.1108], ["Ga", 0.3333, 0.1667, 0.1108], ["Ga", 0.5, 0.5, 0.1108], ["Ga", 0.6667, 0.8333, 0.1108], ["Ga", 0.5, 0.0, 0.1108], ["Ga", 0.6667, 0.3333, 0.1108], ["Ga", 0.8333, 0.6667, 0.1108], ["Ga", 0.8333, 0.1667, 0.1108], ["N", 0.1667, 0.6667, 0.1244], ["N", 0.3333, 1.0, 0.1244], ["N", 0.1667, 0.1667, 0.1244], ["N", 0.3333, 0.5, 0.1244], ["N", 0.5, 0.8333, 0.1244], ["N", 0.5, 0.3333, 0.1244], ["N", 0.6667, 0.6667, 0.1244], ["N", 0.8333, 1.0, 0.1244], ["N", 0.6667, 0.1667, 0.1244], ["N", 0.8333, 0.5, 0.1244], ["N", 0.0, 0.8333, 0.1244], ["N", 1.0, 0.3333, 0.1244], ["Ga", 0.1667, 0.6667, 0.1662], ["Ga", 0.3333, 1.0, 0.1662], ["Ga", 0.1667, 0.1667, 0.1662], ["Ga", 0.3333, 0.5, 0.1662], ["Ga", 0.5, 0.8333, 0.1662], ["Ga", 0.5, 0.3333, 0.1662], ["Ga", 0.6667, 0.6667, 0.1662], ["Ga", 0.8333, 1.0, 0.1662], ["Ga", 0.6667, 0.1667, 0.1662], ["Ga", 0.8333, 0.5, 0.1662], ["Ga", 0.0, 0.8333, 0.1662], ["Ga", 1.0, 0.3333, 0.1662], ["N", 0.0, 0.5, 0.1798], ["N", 0.1667, 0.8333, 0.1798], ["N", 0.0, 0.0, 0.1798], ["N", 0.1667, 0.3333, 0.1798], ["N", 0.3333, 0.6667, 0.1798], ["N", 0.3333, 0.1667, 0.1798], ["N", 0.5, 0.5, 0.1798], ["N", 0.6667, 0.8333, 0.1798], ["N", 0.5, 0.0, 0.1798], ["N", 0.6667, 0.3333, 0.1798], ["N", 0.8333, 0.6667, 0.1798], ["N", 0.8333, 0.1667, 0.1798], ["Ga", 0.0, 0.5, 0.2216], ["Ga", 0.1667, 0.8333, 0.2216], ["Ga", 0.0, 0.0, 0.2216], ["Ga", 0.1667, 0.3333, 0.2216], ["Ga", 0.3333, 0.6667, 0.2216], ["Ga", 0.3333, 0.1667, 0.2216], ["Ga", 0.5, 0.5, 0.2216], ["Ga", 0.6667, 0.8333, 0.2216], ["Ga", 0.5, 0.0, 0.2216], ["Ga", 0.6667, 0.3333, 0.2216], ["Ga", 0.8333, 0.6667, 0.2216], ["Ga", 0.8333, 0.1667, 0.2216], ["N", 0.1667, 0.6667, 0.2352], ["N", 0.3333, 1.0, 0.2352], ["N", 0.1667, 0.1667, 0.2352], ["N", 0.3333, 0.5, 0.2352], ["N", 0.5, 0.8333, 0.2352], ["N", 0.5, 0.3333, 0.2352], ["N", 0.6667, 0.6667, 0.2352], ["N", 0.8333, 1.0, 0.2352], ["N", 0.6667, 0.1667, 0.2352], ["N", 0.8333, 0.5, 0.2352], ["N", 0.0, 0.8333, 0.2352], ["N", 1.0, 0.3333, 0.2352], ["H", 0.3333, 1.0, 0.257], ["H", 0.1667, 0.1667, 0.257], ["H", 0.3333, 0.5, 0.257], ["H", 0.5, 0.8333, 0.257], ["H", 0.6667, 0.6667, 0.257], ["H", 0.6667, 0.1667, 0.257], ["H", 0.8333, 0.5, 0.257], ["H", 0.0, 0.8333, 0.257], ["H", 1.0, 0.3333, 0.257], ["O", 0.1724, 0.4716, 0.9104], ["O", 0.9675, 0.9717, 0.9623], ["O", 0.8612, 0.8915, 0.6897], ["O", 0.1596, 0.0415, 0.6844], ["Tb", 0.4451, 0.2463, 0.8848], ["O", 0.9033, 0.3829, 0.828], ["Tb", 0.1783, 0.2769, 0.7742], ["Hf", 0.795, 0.0103, 0.6681], ["O", 0.2023, 0.7729, 0.7827], ["O", 0.0026, 0.1012, 0.8543], ["O", 0.4631, 0.0659, 0.9011], ["O", 0.4621, 0.9946, 0.6375], ["O", 0.3804, 0.0567, 0.7693], ["O", 0.4843, 0.8892, 0.7431], ["Hf", 0.5031, 0.7063, 0.6621], ["O", 0.6366, 0.7076, 0.8027], ["Hf", 0.7702, 0.4117, 0.7657], ["Tb", 0.6613, 0.5171, 0.6615], ["O", 0.5084, 0.553, 0.6384], ["O", 0.7739, 0.7201, 0.9115], ["O", 0.6651, 0.8542, 0.6383], ["O", 0.7289, 0.5375, 0.7445], ["O", 0.2012, 0.6577, 0.8537], ["Hf", 0.7086, 0.5306, 0.9362], ["Tb", 0.1204, 0.6361, 0.9311], ["O", 0.107, 0.2916, 0.732], ["O", 0.3227, 0.1678, 0.6395], ["Tb", 0.0961, 0.5796, 0.8094], ["Hf", 0.5915, 0.0604, 0.716], ["Tb", 0.127, 0.9229, 0.7702], ["O", 0.6354, 0.2905, 0.7967], ["O", 0.1503, 0.8178, 0.9607], ["O", 0.8391, 0.6206, 0.6894], ["Hf", 0.41, 0.9026, 0.786], ["O", 0.6859, 0.2738, 0.8733], ["O", 0.8604, 0.1908, 0.9057], ["Hf", 0.4914, 0.7183, 0.7281], ["O", 0.0114, 0.4776, 0.9632], ["O", 0.687, 0.3573, 0.6393], ["Hf", 0.035, 0.0612, 0.7167], ["Tb", 0.0765, 0.2208, 0.8953], ["O", 0.8344, 0.164, 0.9633], ["O", 0.9577, 0.1576, 0.7937], ["O", 0.6472, 0.9671, 0.7934], ["O", 0.9647, 0.0031, 0.9112], ["O", 0.719, 0.5573, 0.85], ["O", 0.4171, 0.7471, 0.8103], ["O", 0.4028, 0.5877, 0.7586], ["Hf", 0.6094, 0.8587, 0.8313], ["O", 0.4608, 0.9501, 0.9605], ["O", 0.6775, 0.8544, 0.9618], ["O", 0.3992, 0.0022, 0.822], ["O", 0.9775, 0.0022, 0.6361], ["Tb", 0.4899, 0.7903, 0.9346], ["O", 0.3206, 0.6202, 0.9595], ["Hf", 0.9367, 0.2995, 0.7259], ["O", 0.6817, 0.3573, 0.9588], ["Tb", 0.8553, 0.336, 0.6586], ["Tb", 0.9873, 0.811, 0.6646], ["O", 0.7134, 0.237, 0.7394], ["O", 0.1864, 0.7891, 0.6802], ["O", 0.7381, 0.8023, 0.852], ["Tb", 0.3043, 0.8836, 0.868], ["O", 0.9752, 0.8577, 0.7339], ["O", 0.451, 0.5789, 0.8484], ["O", 0.3326, 0.1275, 0.9579], ["Hf", 0.9497, 0.2286, 0.8318], ["O", 0.5142, 0.5024, 0.9579], ["O", 0.8283, 0.1552, 0.6361], ["O", 0.1977, 0.0966, 0.8049], ["O", 0.8202, 0.6748, 0.6353], ["O", 0.8867, 0.5391, 0.9195], ["O", 0.865, 0.0749, 0.7371], ["O", 0.8439, 0.5576, 0.801], ["O", 0.2517, 0.0605, 0.8657], ["O", 0.6651, 0.9433, 0.9102], ["O", 0.3477, 0.6445, 0.694], ["O", 0.7732, 0.1665, 0.6915], ["Hf", 0.8247, 0.015, 0.9382], ["O", 0.3978, 0.3656, 0.7918], ["Hf", 0.2762, 0.5469, 0.8718], ["O", 0.6883, 0.7968, 0.7445], ["O", 0.2984, 0.3109, 0.9045], ["Hf", 0.7156, 0.3819, 0.8367], ["Hf", 0.3232, 0.9726, 0.9363], ["O", 0.1784, 0.3127, 0.9602], ["Hf", 0.8137, 0.7103, 0.8191], ["O", 0.1714, 0.1087, 0.7478], ["Hf", 0.0966, 0.0043, 0.8404], ["Hf", 0.8003, 0.9601, 0.7728], ["Hf", 0.3237, 0.9989, 0.6622], ["Hf", 0.173, 0.6117, 0.6713], ["O", 0.33, 0.6731, 0.6393], ["O", 0.1583, 0.8822, 0.6335], ["O", 0.5, 0.2913, 0.8407], ["Hf", 0.4218, 0.5599, 0.8009], ["O", 0.0126, 0.4459, 0.6938], ["O", 0.8453, 0.6845, 0.9624], ["O", 0.2019, 0.4597, 0.8023], ["O", 0.9577, 0.4321, 0.7584], ["O", 0.4563, 0.0835, 0.6955], ["O", 0.9154, 0.8855, 0.7919], ["Tb", 0.8457, 0.3351, 0.9365], ["Hf", 0.1407, 0.1677, 0.653], ["Hf", 0.4179, 0.189, 0.8033], ["O", 0.589, 0.4579, 0.9008], ["O", 0.0266, 0.5264, 0.6382], ["Hf", 0.6613, 0.082, 0.8823], ["O", 0.5896, 0.6395, 0.6956], ["O", 0.4543, 0.6172, 0.9031], ["Hf", 0.7832, 0.7065, 0.7211], ["O", 0.5998, 0.896, 0.6903], ["O", 0.1362, 0.8676, 0.9096], ["O", 0.1239, 0.3641, 0.8573], ["O", 0.0145, 0.8017, 0.8354], ["O", 0.5116, 0.8962, 0.863], ["Hf", 0.6252, 0.634, 0.8792], ["O", 0.0029, 0.164, 0.6822], ["Hf", 0.9693, 0.8413, 0.9314], ["O", 0.755, 0.0811, 0.845], ["O", 0.3184, 0.79, 0.9112], ["O", 0.1741, 0.3449, 0.6369], ["Hf", 0.3272, 0.4483, 0.9364]]}, "structure_after_r2scan": {"lattice_angstrom": [[9.567, 5.524, 0.0], [-9.567, 5.524, 0.0], [0.0, 0.0, 46.891]], "sites_fractional": [["Ga", 0.0066, 0.5113, 0.5988], ["Ga", 0.1686, 0.8441, 0.5964], ["Ga", 0.996, 0.9989, 0.5962], ["Ga", 0.1679, 0.3419, 0.5982], ["Ga", 0.3331, 0.6729, 0.5992], ["Ga", 0.3366, 0.1706, 0.5991], ["Ga", 0.499, 0.5106, 0.5991], ["Ga", 0.6689, 0.839, 0.5983], ["Ga", 0.498, 0.0031, 0.5996], ["Ga", 0.6695, 0.338, 0.5995], ["Ga", 0.8321, 0.6699, 0.5967], ["Ga", 0.8334, 0.1672, 0.5971], ["N", 0.1704, 0.6757, 0.5847], ["N", 0.3373, 0.0086, 0.5835], ["N", 0.1674, 0.1703, 0.5855], ["N", 0.3335, 0.5072, 0.5847], ["N", 0.5008, 0.8375, 0.5855], ["N", 0.5024, 0.3419, 0.5867], ["N", 0.6655, 0.672, 0.5841], ["N", 0.8322, 0.0022, 0.5835], ["N", 0.6659, 0.17, 0.5854], ["N", 0.8361, 0.5033, 0.5848], ["N", 0.9977, 0.8353, 0.5831], ["N", 0.9999, 0.3394, 0.5851], ["Ga", 0.1674, 0.6676, 0.543], ["Ga", 0.3345, 0.0015, 0.5427], ["Ga", 0.1674, 0.1673, 0.5434], ["Ga", 0.3337, 0.5013, 0.5431], ["Ga", 0.5, 0.834, 0.5436], ["Ga", 0.5005, 0.3346, 0.5439], ["Ga", 0.6663, 0.6675, 0.5429], ["Ga", 0.8327, 0.9998, 0.5423], ["Ga", 0.6658, 0.1668, 0.5435], ["Ga", 0.8338, 0.5, 0.5432], ["Ga", 0.9996, 0.8333, 0.5422], ["Ga", 0.0001, 0.3343, 0.5432], ["N", 0.0, 0.5, 0.5293], ["N", 0.1667, 0.8333, 0.5293], ["N", 0.0, 0.0, 0.5293], ["N", 0.1667, 0.3333, 0.5293], ["N", 0.3333, 0.6667, 0.5293], ["N", 0.3333, 0.1667, 0.5293], ["N", 0.5, 0.5, 0.5293], ["N", 0.6667, 0.8333, 0.5293], ["N", 0.5, 0.0, 0.5293], ["N", 0.6667, 0.3333, 0.5293], ["N", 0.8333, 0.6667, 0.5293], ["N", 0.8333, 0.1667, 0.5293], ["Ga", 0.0, 0.5, 0.4876], ["Ga", 0.1667, 0.8333, 0.4876], ["Ga", 0.0, 0.0, 0.4876], ["Ga", 0.1667, 0.3333, 0.4876], ["Ga", 0.3333, 0.6667, 0.4876], ["Ga", 0.3333, 0.1667, 0.4876], ["Ga", 0.5, 0.5, 0.4876], ["Ga", 0.6667, 0.8333, 0.4876], ["Ga", 0.5, 0.0, 0.4876], ["Ga", 0.6667, 0.3333, 0.4876], ["Ga", 0.8333, 0.6667, 0.4876], ["Ga", 0.8333, 0.1667, 0.4876], ["N", 0.1667, 0.6667, 0.4739], ["N", 0.3333, 1.0, 0.4739], ["N", 0.1667, 0.1667, 0.4739], ["N", 0.3333, 0.5, 0.4739], ["N", 0.5, 0.8333, 0.4739], ["N", 0.5, 0.3333, 0.4739], ["N", 0.6667, 0.6667, 0.4739], ["N", 0.8333, 1.0, 0.4739], ["N", 0.6667, 0.1667, 0.4739], ["N", 0.8333, 0.5, 0.4739], ["N", 0.0, 0.8333, 0.4739], ["N", 1.0, 0.3333, 0.4739], ["Ga", 0.1667, 0.6667, 0.4322], ["Ga", 0.3333, 1.0, 0.4322], ["Ga", 0.1667, 0.1667, 0.4322], ["Ga", 0.3333, 0.5, 0.4322], ["Ga", 0.5, 0.8333, 0.4322], ["Ga", 0.5, 0.3333, 0.4322], ["Ga", 0.6667, 0.6667, 0.4322], ["Ga", 0.8333, 1.0, 0.4322], ["Ga", 0.6667, 0.1667, 0.4322], ["Ga", 0.8333, 0.5, 0.4322], ["Ga", 0.0, 0.8333, 0.4322], ["Ga", 1.0, 0.3333, 0.4322], ["N", 0.0, 0.5, 0.4185], ["N", 0.1667, 0.8333, 0.4185], ["N", 0.0, 0.0, 0.4185], ["N", 0.1667, 0.3333, 0.4185], ["N", 0.3333, 0.6667, 0.4185], ["N", 0.3333, 0.1667, 0.4185], ["N", 0.5, 0.5, 0.4185], ["N", 0.6667, 0.8333, 0.4185], ["N", 0.5, 0.0, 0.4185], ["N", 0.6667, 0.3333, 0.4185], ["N", 0.8333, 0.6667, 0.4185], ["N", 0.8333, 0.1667, 0.4185], ["Ga", 0.0, 0.5, 0.3768], ["Ga", 0.1667, 0.8333, 0.3768], ["Ga", 0.0, 0.0, 0.3768], ["Ga", 0.1667, 0.3333, 0.3768], ["Ga", 0.3333, 0.6667, 0.3768], ["Ga", 0.3333, 0.1667, 0.3768], ["Ga", 0.5, 0.5, 0.3768], ["Ga", 0.6667, 0.8333, 0.3768], ["Ga", 0.5, 0.0, 0.3768], ["Ga", 0.6667, 0.3333, 0.3768], ["Ga", 0.8333, 0.6667, 0.3768], ["Ga", 0.8333, 0.1667, 0.3768], ["N", 0.1667, 0.6667, 0.3632], ["N", 0.3333, 1.0, 0.3632], ["N", 0.1667, 0.1667, 0.3632], ["N", 0.3333, 0.5, 0.3632], ["N", 0.5, 0.8333, 0.3632], ["N", 0.5, 0.3333, 0.3632], ["N", 0.6667, 0.6667, 0.3632], ["N", 0.8333, 1.0, 0.3632], ["N", 0.6667, 0.1667, 0.3632], ["N", 0.8333, 0.5, 0.3632], ["N", 0.0, 0.8333, 0.3632], ["N", 1.0, 0.3333, 0.3632], ["H", 0.3333, 1.0, 0.3414], ["H", 0.1667, 0.1667, 0.3414], ["H", 0.3333, 0.5, 0.3414], ["H", 0.5, 0.8333, 0.3414], ["H", 0.6667, 0.6667, 0.3414], ["H", 0.6667, 0.1667, 0.3414], ["H", 0.8333, 0.5, 0.3414], ["H", 0.0, 0.8333, 0.3414], ["H", 1.0, 0.3333, 0.3414], ["Ga", 0.0007, 0.493, 0.0012], ["Ga", 0.1651, 0.8278, 0.0005], ["Ga", 0.9981, 0.9937, 0.0012], ["Ga", 0.1644, 0.3246, 0.9993], ["Ga", 0.3296, 0.6549, 0.9993], ["Ga", 0.3314, 0.1591, 0.9971], ["Ga", 0.5016, 0.4974, 0.999], ["Ga", 0.6694, 0.8318, 0.0011], ["Ga", 0.4955, 0.9904, 0.9995], ["Ga", 0.6658, 0.3312, 0.9988], ["Ga", 0.8372, 0.6669, 0.002], ["Ga", 0.8334, 0.1633, 0.0023], ["N", 0.1677, 0.6622, 0.0136], ["N", 0.3323, 0.9953, 0.0135], ["N", 0.1674, 0.1599, 0.013], ["N", 0.3333, 0.4922, 0.0134], ["N", 0.4971, 0.8248, 0.0133], ["N", 0.4979, 0.3282, 0.012], ["N", 0.6665, 0.663, 0.0138], ["N", 0.8337, 0.9975, 0.0151], ["N", 0.6623, 0.1622, 0.0126], ["N", 0.8331, 0.4958, 0.0137], ["N", 0.0024, 0.8307, 0.015], ["N", 0.0017, 0.3276, 0.0148], ["Ga", 0.1674, 0.6666, 0.0552], ["Ga", 0.3332, 1.0, 0.0549], ["Ga", 0.1675, 0.1661, 0.0547], ["Ga", 0.3334, 0.499, 0.0549], ["Ga", 0.4991, 0.8321, 0.055], ["Ga", 0.4991, 0.3323, 0.0543], ["Ga", 0.666, 0.666, 0.0554], ["Ga", 0.8336, 0.9997, 0.056], ["Ga", 0.6654, 0.1662, 0.0549], ["Ga", 0.8331, 0.4992, 0.0553], ["Ga", 0.0008, 0.8334, 0.056], ["Ga", 0.0011, 0.3328, 0.0558], ["N", 0.0, 0.5, 0.069], ["N", 0.1667, 0.8333, 0.069], ["N", 0.0, 0.0, 0.069], ["N", 0.1667, 0.3333, 0.069], ["N", 0.3333, 0.6667, 0.069], ["N", 0.3333, 0.1667, 0.069], ["N", 0.5, 0.5, 0.069], ["N", 0.6667, 0.8333, 0.069], ["N", 0.5, 0.0, 0.069], ["N", 0.6667, 0.3333, 0.069], ["N", 0.8333, 0.6667, 0.069], ["N", 0.8333, 0.1667, 0.069], ["Ga", 0.0, 0.5, 0.1108], ["Ga", 0.1667, 0.8333, 0.1108], ["Ga", 0.0, 0.0, 0.1108], ["Ga", 0.1667, 0.3333, 0.1108], ["Ga", 0.3333, 0.6667, 0.1108], ["Ga", 0.3333, 0.1667, 0.1108], ["Ga", 0.5, 0.5, 0.1108], ["Ga", 0.6667, 0.8333, 0.1108], ["Ga", 0.5, 0.0, 0.1108], ["Ga", 0.6667, 0.3333, 0.1108], ["Ga", 0.8333, 0.6667, 0.1108], ["Ga", 0.8333, 0.1667, 0.1108], ["N", 0.1667, 0.6667, 0.1244], ["N", 0.3333, 1.0, 0.1244], ["N", 0.1667, 0.1667, 0.1244], ["N", 0.3333, 0.5, 0.1244], ["N", 0.5, 0.8333, 0.1244], ["N", 0.5, 0.3333, 0.1244], ["N", 0.6667, 0.6667, 0.1244], ["N", 0.8333, 1.0, 0.1244], ["N", 0.6667, 0.1667, 0.1244], ["N", 0.8333, 0.5, 0.1244], ["N", 0.0, 0.8333, 0.1244], ["N", 1.0, 0.3333, 0.1244], ["Ga", 0.1667, 0.6667, 0.1662], ["Ga", 0.3333, 1.0, 0.1662], ["Ga", 0.1667, 0.1667, 0.1662], ["Ga", 0.3333, 0.5, 0.1662], ["Ga", 0.5, 0.8333, 0.1662], ["Ga", 0.5, 0.3333, 0.1662], ["Ga", 0.6667, 0.6667, 0.1662], ["Ga", 0.8333, 1.0, 0.1662], ["Ga", 0.6667, 0.1667, 0.1662], ["Ga", 0.8333, 0.5, 0.1662], ["Ga", 0.0, 0.8333, 0.1662], ["Ga", 1.0, 0.3333, 0.1662], ["N", 0.0, 0.5, 0.1798], ["N", 0.1667, 0.8333, 0.1798], ["N", 0.0, 0.0, 0.1798], ["N", 0.1667, 0.3333, 0.1798], ["N", 0.3333, 0.6667, 0.1798], ["N", 0.3333, 0.1667, 0.1798], ["N", 0.5, 0.5, 0.1798], ["N", 0.6667, 0.8333, 0.1798], ["N", 0.5, 0.0, 0.1798], ["N", 0.6667, 0.3333, 0.1798], ["N", 0.8333, 0.6667, 0.1798], ["N", 0.8333, 0.1667, 0.1798], ["Ga", 0.0, 0.5, 0.2216], ["Ga", 0.1667, 0.8333, 0.2216], ["Ga", 0.0, 0.0, 0.2216], ["Ga", 0.1667, 0.3333, 0.2216], ["Ga", 0.3333, 0.6667, 0.2216], ["Ga", 0.3333, 0.1667, 0.2216], ["Ga", 0.5, 0.5, 0.2216], ["Ga", 0.6667, 0.8333, 0.2216], ["Ga", 0.5, 0.0, 0.2216], ["Ga", 0.6667, 0.3333, 0.2216], ["Ga", 0.8333, 0.6667, 0.2216], ["Ga", 0.8333, 0.1667, 0.2216], ["N", 0.1667, 0.6667, 0.2352], ["N", 0.3333, 1.0, 0.2352], ["N", 0.1667, 0.1667, 0.2352], ["N", 0.3333, 0.5, 0.2352], ["N", 0.5, 0.8333, 0.2352], ["N", 0.5, 0.3333, 0.2352], ["N", 0.6667, 0.6667, 0.2352], ["N", 0.8333, 1.0, 0.2352], ["N", 0.6667, 0.1667, 0.2352], ["N", 0.8333, 0.5, 0.2352], ["N", 0.0, 0.8333, 0.2352], ["N", 1.0, 0.3333, 0.2352], ["H", 0.3333, 1.0, 0.257], ["H", 0.1667, 0.1667, 0.257], ["H", 0.3333, 0.5, 0.257], ["H", 0.5, 0.8333, 0.257], ["H", 0.6667, 0.6667, 0.257], ["H", 0.6667, 0.1667, 0.257], ["H", 0.8333, 0.5, 0.257], ["H", 0.0, 0.8333, 0.257], ["H", 1.0, 0.3333, 0.257], ["O", 0.1769, 0.472, 0.9098], ["O", 0.9691, 0.9706, 0.9625], ["O", 0.8664, 0.8909, 0.6899], ["O", 0.1643, 0.0401, 0.6843], ["Tb", 0.4486, 0.2466, 0.885], ["O", 0.9127, 0.3831, 0.8283], ["Tb", 0.1949, 0.2815, 0.7741], ["Hf", 0.7996, 0.0093, 0.6685], ["O", 0.2148, 0.7759, 0.7822], ["O", 0.0064, 0.0979, 0.8535], ["O", 0.4668, 0.0666, 0.9011], ["O", 0.4666, 0.9958, 0.6378], ["O", 0.3985, 0.0618, 0.769], ["O", 0.4922, 0.8878, 0.7434], ["Hf", 0.5074, 0.7075, 0.6625], ["O", 0.6538, 0.7107, 0.8029], ["Hf", 0.7818, 0.4152, 0.7667], ["Tb", 0.6632, 0.5147, 0.6619], ["O", 0.5119, 0.554, 0.6385], ["O", 0.7732, 0.722, 0.9124], ["O", 0.6697, 0.8544, 0.6385], ["O", 0.7407, 0.5412, 0.7453], ["O", 0.2097, 0.6564, 0.8531], ["Hf", 0.7086, 0.5328, 0.9371], ["Tb", 0.1238, 0.6349, 0.9311], ["O", 0.1121, 0.2894, 0.732], ["O", 0.3271, 0.1675, 0.6395], ["Tb", 0.1073, 0.5788, 0.8088], ["Hf", 0.5988, 0.0608, 0.7169], ["Tb", 0.1421, 0.9279, 0.7695], ["O", 0.6505, 0.2938, 0.7977], ["O", 0.1523, 0.818, 0.9606], ["O", 0.8434, 0.6197, 0.6899], ["Hf", 0.4206, 0.9036, 0.786], ["O", 0.6991, 0.2786, 0.8752], ["O", 0.8662, 0.1881, 0.9056], ["Hf", 0.4967, 0.7164, 0.7285], ["O", 0.0096, 0.4736, 0.963], ["O", 0.6897, 0.3557, 0.6392], ["Hf", 0.0417, 0.0643, 0.7171], ["Tb", 0.0804, 0.216, 0.8946], ["O", 0.8349, 0.1656, 0.963], ["O", 0.9719, 0.1597, 0.7935], ["O", 0.6657, 0.9704, 0.7934], ["O", 0.9675, 0.0006, 0.9115], ["O", 0.7317, 0.5596, 0.8513], ["O", 0.4324, 0.7505, 0.8098], ["O", 0.4118, 0.5826, 0.7583], ["Hf", 0.6207, 0.8634, 0.8318], ["O", 0.4627, 0.9511, 0.9606], ["O", 0.6803, 0.8574, 0.9623], ["O", 0.409, 0.0029, 0.822], ["O", 0.9822, 0.0012, 0.6362], ["Tb", 0.4926, 0.7899, 0.9346], ["O", 0.3185, 0.6202, 0.9596], ["Hf", 0.9433, 0.3002, 0.7268], ["O", 0.6824, 0.3581, 0.9588], ["Tb", 0.8591, 0.3358, 0.6592], ["Tb", 0.9913, 0.8098, 0.6647], ["O", 0.7214, 0.241, 0.7398], ["O", 0.1911, 0.7884, 0.6807], ["O", 0.7443, 0.8031, 0.8528], ["Tb", 0.3021, 0.8823, 0.8679], ["O", 0.9726, 0.863, 0.7364], ["O", 0.4584, 0.5765, 0.8482], ["O", 0.3339, 0.1277, 0.9582], ["Hf", 0.9553, 0.2266, 0.8313], ["O", 0.5154, 0.5058, 0.9584], ["O", 0.8327, 0.155, 0.6363], ["O", 0.2135, 0.1024, 0.8033], ["O", 0.8223, 0.6725, 0.6353], ["O", 0.8912, 0.5477, 0.9202], ["O", 0.8705, 0.0741, 0.7378], ["O", 0.8587, 0.5631, 0.8015], ["O", 0.2557, 0.0665, 0.864], ["O", 0.6687, 0.9451, 0.9104], ["O", 0.3524, 0.6444, 0.6942], ["O", 0.7801, 0.1665, 0.6924], ["Hf", 0.8285, 0.0159, 0.9384], ["O", 0.4152, 0.3695, 0.7925], ["Hf", 0.282, 0.5444, 0.8711], ["O", 0.6926, 0.7952, 0.7451], ["O", 0.3034, 0.3127, 0.9048], ["Hf", 0.7281, 0.384, 0.8383], ["Hf", 0.3265, 0.9743, 0.9363], ["O", 0.1818, 0.3142, 0.9606], ["Hf", 0.8282, 0.7119, 0.8207], ["O", 0.1871, 0.1129, 0.746], ["Hf", 0.1019, 0.0064, 0.8379], ["Hf", 0.814, 0.9564, 0.7732], ["Hf", 0.3281, 0.9986, 0.6628], ["Hf", 0.1782, 0.6113, 0.6718], ["O", 0.3345, 0.6738, 0.6395], ["O", 0.1646, 0.8816, 0.6337], ["O", 0.5137, 0.2917, 0.8412], ["Hf", 0.4383, 0.5626, 0.8011], ["O", 0.0194, 0.4466, 0.6944], ["O", 0.8457, 0.6859, 0.963], ["O", 0.2192, 0.4641, 0.8024], ["O", 0.9685, 0.4325, 0.7598], ["O", 0.4628, 0.0805, 0.696], ["O", 0.9366, 0.8945, 0.7953], ["Tb", 0.8448, 0.3358, 0.935], ["Hf", 0.1446, 0.1663, 0.6532], ["Hf", 0.4337, 0.1919, 0.8037], ["O", 0.5937, 0.4592, 0.9012], ["O", 0.0314, 0.5271, 0.6386], ["Hf", 0.6645, 0.0807, 0.8825], ["O", 0.5947, 0.6399, 0.696], ["O", 0.4574, 0.6167, 0.903], ["Hf", 0.787, 0.7066, 0.7215], ["O", 0.6058, 0.8966, 0.6905], ["O", 0.1421, 0.8729, 0.9094], ["O", 0.129, 0.3622, 0.8566], ["O", 0.027, 0.8033, 0.8384], ["O", 0.5163, 0.8962, 0.8629], ["Hf", 0.6305, 0.6342, 0.8796], ["O", 0.0077, 0.1635, 0.6822], ["Hf", 0.9727, 0.8401, 0.9314], ["O", 0.7604, 0.082, 0.8452], ["O", 0.3223, 0.7935, 0.9111], ["O", 0.1775, 0.3435, 0.6371], ["Hf", 0.3277, 0.4485, 0.9363]]}, "definitions": "The barrier for holes is the channel's valence edge less the insulator's, and that for electrons is the insulator's conduction edge less the channel's. By our own rule, the glass's valence edge passes over one filled level for every 20 anions, which in oxides usually puts it 0.2 to 0.7 eV under the highest, and with nitrogen can put it further. Its conduction edge passes over up to as many empty levels that are spread over fewer than ten atoms.", "run_times": ["r²SCAN and HSE06 on the channel's crystal in our DFT code (4 atoms): 11 s on 16 vCPUs (Intel Xeon).", "melt, quench and vibrations of the glass with PET-MAD, 6 runs (97 atoms): 1,595 to 2,672 s each on 4 vCPUs (AMD EPYC).", "r²SCAN relaxation of the glass in our DFT code, 6 runs (97 atoms): 107 to 1,004 s each on 16 vCPUs (AMD EPYC, Intel Xeon).", "levels of the glass in our DFT code, once with HSE06 and twice with dielectric-dependent PBE0, 6 runs (97 atoms): 552 to 1,578 s each on 16 vCPUs (AMD EPYC, Intel Xeon).", "melt and quench of the insulator on the channel with PET-MAD, 10 runs (291 atoms): 1,401 to 2,386 s each on 16 vCPUs (AMD EPYC).", "r²SCAN relaxation of the stack in our DFT code, 10 runs (381 atoms): 451 to 1,040 s each on 16 vCPUs (AMD EPYC, Intel Xeon)."]}